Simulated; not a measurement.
{"formula": "GdVO4", "space_group": "I4_1/amd", "property": "the elastic constants, and the bulk, shear and Young's moduli", "method": {"name": "small strains, starting from the crystal as relaxed in vdW-DF3-opt2", "program": "VASP 6.6.1", "run_in": "vdW-DF3-opt2", "as_run": ["VASP strained the relaxed crystal, in vdW-DF3-opt2."], "in_general": "The cell is strained slightly along each independent direction, its atoms are relaxed, and the elastic constants are read from the stresses, in the ground state's own method and magnetic order. The moduli are Hill's means for a dense polycrystal at 0 K. They say how a perfect crystal gives at first, and nothing of when it yields or breaks. Our DFT code, VASP or ABINIT gives the forces and stresses, and our own scripts fit the constants to them. Outside our DFT code they also relax the atoms, and they correct VASP's stress for its cutoff."}, "notes": ["VASP strained the relaxed crystal, in vdW-DF3-opt2."], "caution": "Some of these results are doubtful; see the notes after them.", "structure": {"origin_choice": 2, "cell": {"a": 7.214, "c": 6.344}, "sites": [["Gd", "4a", 0, 0.75, 0.125], ["V", "4b", 0, 0.25, 0.375], ["O", "16h", 0, 0.0667, 0.2026]], "relaxed_in": "vdW-DF3-opt2", "starting_structure": "a measured one from the Crystallography Open Database"}, "values": {"bulk_modulus_in_GPa": 129, "shear_modulus_in_GPa": 46, "Young's_modulus_in_GPa": 124}, "notes_on_the_results": {"notes": ["Elastic constants in GPa (atoms relaxed under strains of about 1%, x along a and y in the plane of a and b): C₁₁ = 235, C₁₂ = 44.7, C₁₃ = 81.5, C₃₃ = 297, C₄₄ = 42.9, C₆₆ = 13.6.", "A polycrystal, by Hill's mean: bulk modulus 129 GPa, shear modulus 46.2 GPa, Young's modulus 124 GPa, Poisson's ratio 0.34. The crystal is so anisotropic that the mean is only a rough guide, since Reuss's and Voigt's bounds put the shear modulus between 35.3 and 57.1 GPa."]}, "run_times": {"this_calculation": ["The learned potential PET-OMat, finite-difference Hessian to precondition DFT's relaxation, 5 runs (12 atoms): 10 to 14 s each on 4 vCPUs (AMD EPYC), summing to 62 s.", "VASP, vdW-DF3-opt2 relaxation in a fixed cell for the elastic constants, 5 runs (12 atoms, 5×5×5 k-mesh, spin-polarised): from 7.8 min (3 steps) to 18 min (4 steps) on 16 vCPUs, summing to 53 min.", "Together these used 14 vCPU-hours."]}}